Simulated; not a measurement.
{"formula": "In4Bi5", "space_group": "C2/m", "property": "Bader charges", "method": {"name": "r²SCAN+rVV10, with Bader's analysis of the density", "program": "our DFT code", "known_error": "In our tests on over 100 crystals, our DFT code's and VASP's mean charges of an element differed by 0.01 e in the median, and by about 0.3 e at most, in perchlorates, where our DFT code's match a calculation with all the electrons."}, "notes": ["Sites are numbered by element in the order of the structure's list, and are given only where an element's atoms differ by 0.05 e or more.", "A Bader charge is not an oxidation state: in a salt it's usually smaller, and in an alloy it also counts how the atoms share the space.", "Our own script averages the atoms' charges, and gives any maximum of the density on a bond between two like atoms of a non-metal or metalloid to those atoms.", "Electrons between the atoms, as in an electride, count as an atom's unless the density has a maximum there.", "The values leave out spin–orbit coupling."], "caution": "The crystal's structure or ground state is in some doubt; see the notes after the results.", "values": {"mean_charges_e": {"In": 0.15, "Bi": -0.12}, "charges_of_unlike_sites_e": {"Bi1": -0.06, "Bi2": -0.12, "Bi3": -0.15}, "mean_basin_volumes_Å3": {"In": 26.9, "Bi": 33.9}}, "structure": {"cell": {"a": 14.263, "b": 4.546, "c": 9.384, "beta": 114.4}, "sites": [["In", "4i", 0.0045, 0, 0.6689], ["In", "4i", 0.3417, 0, 0.2289], ["Bi", "2a", 0, 0, 0], ["Bi", "4i", 0.3406, 0, 0.5575], ["Bi", "4i", 0.323, 0, 0.8856]], "relaxed_in": "r²SCAN+rVV10", "starting_structure": "a calculated one from the Alexandria database"}, "ground_state": {"method": "r²SCAN+rVV10", "program": "our DFT code", "energy_above_hull_meV_per_atom": 82, "magnetic_order": "none"}, "notes_on_the_results": {"notes": ["The remaining notes are on the crystal's structure and ground state.", "The crystal's relaxation moved far from the starting structure.", "Started from a learned potential's guess instead, DFT relaxes the crystal into another form, with space group C2/m and 30.84 Å³ per atom, which is 23 meV per atom lower, and which the energy above the hull doesn't count."]}, "run_times": {"this_property": ["Our DFT code, r²SCAN+rVV10 single point with Bader charges (9 atoms, 392 k-points): 15 s on 16 vCPUs (AMD EPYC)."]}}